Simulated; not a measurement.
{"formula": "NaAgF4", "space_group": "I4/mcm", "property": "dielectric response", "method": {"name": "r²SCAN perturbation theory, at 0 K", "program": "dft", "known_error": "In our tests against measurements, in r²SCAN, electronic permittivities under 5, in transition metals' compounds, were typically 10% off (4 crystals), and static ones under 20 were 4% off (85, mostly measured at room temperature)."}, "notes": ["The indices and the reflectance, at normal incidence, hold well below the gap and above the vibrations, and the polarisability is by Clausius and Mossotti's relation. A single permittivity is a mean over directions, and the single index and the reflectance follow from the mean electronic permittivity. The principal indices are listed lowest first, and the birefringence is their spread.", "Tensors have x along a and y in the plane of a and b, and a Born tensor is that of the atom at its site's listed position, with a row for each direction of the field.", "The listed frequencies are harmonic, at Γ and transverse, with each degenerate set given once. Stability away from Γ wasn't calculated.", "The remaining notes are on the crystal's structure and ground state.", "In our tests on oxides and fluorides of Cu or Ag that is beyond divalent, the gap in r²SCAN was typically 45 to 65% narrower than HSE06's, which may itself be too wide."], "values": {"static_permittivity": 5.16, "electronic_permittivity": 2.68, "ionic_permittivity": 2.48, "refractive_index": 1.64, "principal_refractive_indices": [1.609, 1.609, 1.688], "birefringence": 0.079, "reflectance_below_the_gap": 0.058, "electronic_polarisability_Å3_per_formula_unit": 6.77, "static_permittivity_tensor": [[5.07, 0, 0], [0, 5.07, 0], [0, 0, 5.33]], "electronic_permittivity_tensor": [[2.59, 0, 0], [0, 2.59, 0], [0, 0, 2.85]], "born_charges_e": [{"site": "Na", "mean": 1.24, "tensor": [[1.14, 0, 0], [0, 1.14, 0], [0, 0, 1.44]]}, {"site": "Ag", "mean": 2.2, "tensor": [[2.26, 0.43, 0], [0.43, 2.26, 0], [0, 0, 2.06]]}, {"site": "F", "mean": -0.86, "tensor": [[-0.85, -0.25, -0.36], [-0.25, -0.85, -0.36], [-0.32, -0.32, -0.88]]}], "infrared_active_frequencies_cm-1": [118, 160, 186, 220, 247, 274, 571, 578], "permittivity_that_each_adds": [0.44, 0.4, 0.66, 0.03, 0.4, 0.21, 0.21, 0.13], "other_optical_frequencies_cm-1": [63, 92, 129, 161, 172, 185, 194, 226, 238, 240, 264, 267, 485, 519, 531, 569], "highest_polar_longitudinal_frequency_cm-1": 621}, "structure": {"cell": {"a": 5.498, "c": 10.462}, "sites": [["Na", "4a", 0, 0, 0.25], ["Ag", "4d", 0, 0.5, 0], ["F", "16l", 0.1791, 0.6791, 0.1273]], "relaxed_in": "r²SCAN", "starting_structure": "a measured one from the Crystallography Open Database"}, "ground_state": {"method": "r²SCAN", "program": "dft", "energy_above_hull_meV_per_atom": 0, "magnetic_order": "none"}, "notes_on_the_results": {"notes": ["Of the 2.48 that the ions add to the mean permittivity, 0.66 comes from the vibration at 186 cm⁻¹ (kinetic energy 89% Na), 0.44 from that at 118 cm⁻¹ (76% Ag and 23% F) and 0.40 from that at 247 cm⁻¹ (79% F and 17% Ag). The polar vibrations' mean frequency, weighted by what each adds and taken over inverse squares, is 179 cm⁻¹.", "The lowest optical vibration's kinetic energy is 60% Ag and 40% F, and the highest one's 70% F and 30% Ag.", "The structure's symmetry forbids piezoelectricity."]}, "run_times": {"this_property": ["r²SCAN DFPT Γ-point phonons, permittivity and Born charges with their ground state (12 atoms, 5×5×5 k-mesh, further k-points of its own for the field's response): 22 s on 16 vCPUs (AMD EPYC)."]}}